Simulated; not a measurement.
{"formula": "GdN", "space_group": "Fm-3m", "property": "relaxed structure and ground state", "method": {"name": "r²SCANh", "program": "dft", "in_general": "The crystal is relaxed with density functional theory in a plane-wave PAW code, using r²SCANh, a hybrid of r²SCAN with a tenth of exact exchange, with spin. DFT starts from a learned potential's guess (PET-MAD or PET-OMat) where that lies near the starting structure, and from the starting structure too where the guess goes far. A few collinear magnetic orders are tried wherever a moment survives, and the relaxation keeps the starting symmetry unless such an order lowers it. All this is at 0 K, for perfectly ordered crystals, without zero-point energy, spin–orbit coupling, a Hubbard U or long-range dispersion forces. Here r²SCAN relaxes each crystal first and searches its magnetic orders. r²SCANh then relaxes it again on a coarser k-mesh, and its energy is corrected to the usual mesh by the change that r²SCAN shows between the two. That leaves an error of about 2 meV per atom in an insulator, and up to 20 in a metal. Where both functionals give a crystal no moments and a gap of over 0.15 eV, and r²SCAN shows that the coarser mesh displaces its structure, that is corrected in the same way."}, "notes": ["r²SCANh began from r²SCAN's result, and ran on a coarser k-mesh. Its energy is corrected to the usual mesh by the change that r²SCAN shows between the two, which in a metal leaves it uncertain by 5 to 20 meV per atom."], "caution": "Some of these results are doubtful; see the notes after them.", "values": {"volume_Å3_per_atom": 15.4, "density_g_per_cm3": 9.23, "formation_energy_eV_per_atom": -1.763, "magnetic_order": "ferromagnetic", "net_spin_moment_μB_per_formula_unit": 7.0, "largest_atomic_spin_moment_μB": 6.95}, "structure": {"cell": {"a": 4.976}, "sites": [["Gd", "4a", 0, 0, 0], ["N", "4b", 0.5, 0.5, 0.5]], "relaxed_in": "r²SCANh", "starting_structure": "a measured one from the Crystallography Open Database", "before_relaxation": {"space_group": "Fm-3m", "cell": {"a": 4.999}, "sites": [["Gd", "4a", 0, 0, 0], ["N", "4b", 0.5, 0.5, 0.5]]}}, "measured": ["Measured at an unlisted temperature: a = 4.999 Å (Wyckoff, Crystal Structures, volume 1, 1963; COD 9008638). The relaxed volume is 1.4% smaller."], "notes_on_the_results": {"notes": ["Relaxed GdN: space group Fm-3m, 2 atoms in the primitive cell, 15.40 Å³ per atom, 9.23 g/cm³", "Neighbours: Gd has 6 N at 2.49 Å and 12 Gd at 3.52 Å [GdN₆ octahedron]. N has 6 Gd at 2.49 Å.", "Formation energy: −1.763 eV per atom, from ferromagnetic hcp Gd (space group P6_3/mmc) and N₂ molecules.", "Magnetism: ferromagnetic, with a net moment of 7.00 μB per formula unit (μ₀M = 2.648 T). The pairs that N bridges at over 140° are Gd–N–Gd at 4.98 Å (180°). The moments within atomic spheres, whose radii are about 0.4 of each atom's shortest bond and so grow with it, are Gd 6.95, N −0.14 μB. r²SCAN searched the magnetic orders from six collinear starts, and its best with opposed spins was then relaxed in r²SCANh too. In r²SCANh that lies 8.8 meV per Gd above parallel spins, give or take 40 on these k-meshes, which is too little to rank them. Only one of the two has a gap, so they may differ in the state of their orbitals and not just in the coupling of their spins. In r²SCAN itself, the best order with opposed spins lies 10.4 meV per Gd above parallel spins.", "r²SCAN had relaxed the crystal to 15.38 Å³ per atom.", "Band gap (r²SCANh): not settled. The run ends with no gap, but an unscreened hybrid keeps a slight overlap of bands that its start had, so a gap of a few tenths of an eV isn't ruled out."]}, "run_times": {"this_calculation": ["r²SCAN single point, 10 runs (spin-polarised): from 2 s (2 atoms, 7×7×7 k-mesh) to 19 s (8 atoms, 432 k-points, light settings) on 4 vCPUs (AMD EPYC), summing to 1.7 min.", "r²SCAN single point, 2 runs (spin-polarised): 16 s (4 atoms, 4,000 k-points) and 22 s (8 atoms, 2,048 k-points) on 16 vCPUs (AMD EPYC).", "r²SCAN relaxation, 3 runs (2 atoms, spin-polarised): from 15 s (19×19×19 k-mesh, 2 steps) to 27 s (8,192 k-points, 4 steps) on 4 vCPUs (AMD EPYC), summing to 58 s.", "r²SCAN relaxation, 2 runs (spin-polarised, 5 steps): 44 s (4 atoms, 4,096 k-points) and 1.9 min (8 atoms, 2,048 k-points) on 16 vCPUs (AMD EPYC).", "r²SCAN+U single point, 12 runs (spin-polarised): from 2 s (2 atoms, 7×7×7 k-mesh) to 24 s (8 atoms, 432 k-points, light settings) on 4 vCPUs (AMD EPYC), summing to 1.8 min.", "r²SCAN+U single point, 2 runs (spin-polarised): 20 s (4 atoms, 4,096 k-points) and 22 s (8 atoms, 2,048 k-points) on 16 vCPUs (AMD EPYC).", "r²SCAN+U search for the lowest filling of the orbitals, 2 runs (2 atoms, 4×4×4 k-mesh, spin-polarised, light settings): 1 to 2 s each on 4 vCPUs (AMD EPYC).", "r²SCANh single point, 4 runs (spin-polarised): from 70 s (2 atoms, 12×12×12 k-mesh) to 5.7 min (4 atoms, 864 k-points) on 16 vCPUs, summing to 11 min.", "PBEsol+U single point, 4 runs (spin-polarised): from 1 s (2 atoms, 4×4×4 k-mesh) to 3 s (4 atoms, 32 k-points) on 4 vCPUs (AMD EPYC), summing to 8 s.", "PBEsol+U search for the lowest filling of the orbitals, 2 runs (spin-polarised, light settings): 1 s (2 atoms, 4×4×4 k-mesh) and 2 s (4 atoms, 32 k-points) on 4 vCPUs (AMD EPYC).", "r²SCANh relaxation, 2 runs (spin-polarised, 4 steps): 3.8 min (2 atoms, 12×12×12 k-mesh) and 6.7 min (4 atoms, 864 k-points) on 16 vCPUs.", "Together these used 7.1 vCPU-hours."]}}